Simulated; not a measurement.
{"formula": "Rb6CrF12", "space_group": "P-1", "property": "refractive index and optical absorption", "method": {"name": "r²SCAN by independent particles, moved to HSE06's gap, without excitons, local fields, phonons or spin–orbit coupling", "program": "dft", "known_error": "We have no test on magnets, and in our tests on 54 other crystals with direct gaps over 1.2 eV, it missed the refractive index measured below the gap by 3% on average."}, "notes": ["The onsets share the error of HSE06's gap. In our tests on 44 magnetic insulators of 3d metals, HSE06 missed the measured gap, mostly an edge of absorption, by 0.7 eV on average, and was usually too wide.", "Coordinates of k are in the reciprocal axes of the conventional cell.", "The remaining notes are on the crystal's structure and ground state.", "r²SCAN can choose the wrong magnetic order, or give one to a crystal that really has none."], "caution": "Some of these results are doubtful; see the notes after them.", "structure": {"cell": {"a": 7.305, "b": 7.458, "c": 7.618, "alpha": 93.12, "beta": 107.08, "gamma": 98.99}, "sites": [["Rb", "2i", 0.1685, 0.6363, 0.2608], ["Rb", "2i", 0.2297, 0.1981, 0.521], ["Rb", "2i", 0.4629, 0.7355, 0.8825], ["Cr", "1a", 0, 0, 0], ["F", "2i", 0.0252, 0.0632, 0.773], ["F", "2i", 0.0916, 0.5897, 0.5979], ["F", "2i", 0.1082, 0.2332, 0.1014], ["F", "2i", 0.2391, 0.939, 0.0582], ["F", "2i", 0.4301, 0.8988, 0.5464], ["F", "2i", 0.4963, 0.5968, 0.2084]], "relaxed_in": "r²SCAN", "starting_structure": "a calculated one from the Alexandria database"}, "values": {"refractive_index_at_long_wavelengths": 1.47, "electronic_permittivity": 2.15, "refractive_index_at_589_nm": 1.49, "refractive_index_at_589_nm_by_polarisation": {"at 31° from a": 1.44, "at 20° from c": 1.49, "at 41° from b": 1.54}, "birefringence_at_long_wavelengths": 0.083, "birefringence_at_589_nm": 0.102, "abbe_number": null, "onset_of_direct_absorption_at_1_per_μm_eV": 2.93, "onset_above_band_gap_eV": 0.25, "onset_of_direct_absorption_at_10_per_μm_eV": 5.09, "direct_absorption_at_589_nm_per_μm": 0, "efficiency_of_an_ideal_solar_cell_0.5_μm_thick_by_direct_absorption_percent": 4.4}, "ground_state": {"method": "r²SCAN", "program": "dft", "energy_above_hull_meV_per_atom": 42, "magnetic_order": "ferrimagnetic", "kind_of_order_is_decided_in_this_method": false}, "notes_on_the_results": {"notes": ["Every transition is moved up by 1.82 eV, which makes the least direct gap 2.69 eV, as in HSE06. That is also its band gap.", "The transition across r²SCAN's least direct gap, at the zone-boundary point k = (0.5, −0.5, 0), is forbidden or nearly so: its Kane energy 2|p|²/m is under 0.01 eV. The first transition at that point whose mean Kane energy is 1 eV or more lies 2.76 eV higher.", "Some polarisation reaches 1 per μm at 2.80 eV, and at 2.95 eV all of them do, a spread of 0.15 eV. The first polarisation lies at 42° from b and the last at 25° from a, 45° apart. In between, the strongest absorption falls back to 0.67 per μm, at 2.90 eV.", "The mean index rises by 0.0275 from 656 to 486 nm, for an Abbe number of 17.9, which doesn't count, since the crystal absorbs at or near those wavelengths.", "The mean indices, the absorption, its onsets and the efficiency are from n and k averaged over the three principal polarisations, whose permittivities are the eigenvalues of the complex tensor. The electronic permittivity is the mean of those eigenvalues in the static limit, and so needn't be the mean index squared.", "Sunlight (AM1.5G) offers 4.1 mA/cm² above the band gap of 2.69 eV, of which a film 500 nm thick on a mirror, with no reflection at its front, absorbs 2.0. With only the radiative loss of a perfect absorber with that gap, a film's efficiency would be 4.4%. That is as uncertain as the absorption near the edge.", "The shift exceeds the gap that it corrects, so the strength of the absorption near the edge is uncertain. Where that absorption is strong, the index is uncertain too, even at long wavelengths. In a magnet one shift for all transitions is crude, and those within an ion's own shell, which colour many such crystals, are missing.", "The remaining notes are on the crystal's structure and ground state.", "The crystal's relaxation began in space group R-3 with 19 atoms in the primitive cell, and didn't keep that symmetry.", "The magnetic order is undecided, since the lowest states are too close to rank with confidence.", "Without a U, the gap in r²SCAN of a compound with moments on an open d shell can be several times too narrow."]}, "run_times": {"this_property": ["HSE06 single point with band energies (19 atoms, 18 k-points, bands at 6 k-points, spin-polarised): 2.3 min on 16 vCPUs (Intel Xeon).", "PBEsol+U single point (19 atoms, 8 k-points, spin-polarised): 37 s on 4 vCPUs (Intel Xeon).", "PBEsol+U single point (19 atoms, 8 k-points, spin-polarised): 12 s on 16 vCPUs (Intel Xeon).", "PBEsol+U search for the lowest filling of the orbitals (19 atoms, 8 k-points, spin-polarised, light settings): 3.1 min on 4 vCPUs (Intel Xeon).", "HSE06 single point with band energies (19 atoms, 18 k-points, bands at 6 k-points, spin-polarised): 13 min on 16 vCPUs (Intel Xeon).", "r²SCAN single point with independent-particle optics, 2 runs (19 atoms, 120 k-points, spin-polarised): 7.5 min (1 k-point for the optics, 32 empty bands) and 73 min (80 empty bands, k·p interpolation between the k-points) on 4 vCPUs (Intel Xeon).", "Together these used 9.8 vCPU-hours."]}}